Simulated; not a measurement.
{"formula": "Ta5Ge3", "space_group": "I4/mcm", "property": "vacancy", "of": {"defect": "Ta vacancy", "site": ["Ta", "4b", 0, 0.5, 0.25], "charge": 0}, "method": {"name": "r²SCAN supercell, relaxed in a fixed cell", "program": "dft", "known_error": "In 25 pure metals the vacancy's energy was 0.3 eV from the measured one on average and up to 1.1 eV off; no alloy or metallic compound was checked, and of magnetic compounds only two oxides, whose O vacancies were 0.3 and 0.9 eV too high."}, "notes": ["It is in a supercell of 48 atoms that repeats every 10.1 Å.", "In the compound the chemical potential of Ta is at most its element's, and wherever it is lower, the vacancy costs less by as much.", "An element's sites are numbered in the order in which the structure lists them.", "The values leave out spin–orbit coupling."], "structure": {"cell": {"a": 10.106, "c": 5.16}, "sites": [["Ta", "4b", 0, 0.5, 0.25], ["Ta", "16k", 0.0745, 0.2231, 0], ["Ge", "4a", 0, 0, 0.25], ["Ge", "8h", 0.1667, 0.6667, 0]], "relaxed_in": "r²SCAN", "starting_structure": "a calculated one from the Materials Project"}, "values": {"formation_energy_with_its_atom_put_in_its_element_eV": 2.1, "the_same_with_no_atom_moved_eV": 2.74, "element_as": "bcc Ta (space group Im-3m)", "change_of_net_moment_muB": 0.0}, "ground_state": {"method": "r²SCAN", "program": "dft", "energy_above_hull_meV_per_atom": 21, "magnetic_order": "none"}, "notes_on_the_results": {"notes": ["Of the sites that DFT relaxed, the cheapest is Ta1.", "Relaxing moves the nearest atoms: 2 Ta by 0.17 Å inwards on average; 4 Ge by 0.12 Å inwards on average.", "A learned potential (PET-OMat) gave DFT its first guesses, and found no other low minimum by pushing the atoms around this vacancy. Also relaxed: Ta2, 0.08 eV higher (its largest move is Ge's 0.19 Å).", "The remaining notes are on the crystal's structure and ground state.", "The crystal lies 21 meV per atom above another structure of this formula, one from our own calculations in space group I4/mcm too but with its atoms arranged differently.", "Spin–orbit coupling takes the ground state's density of states at the Fermi level from 0.41 to 0.32 per eV per atom."]}, "run_times": {"this_property": ["The learned potential PET-OMat, relaxations of a supercell with a vacancy (47 atoms, 2 defect positions): 26 s on 16 vCPUs (AMD EPYC).", "r²SCAN relaxation in a fixed cell, 3 runs (3×3×3 k-mesh): from 1.8 min (48 atoms, 3 steps) to 2.5 min (47 atoms, 5 steps) on 16 vCPUs (AMD EPYC), summing to 6.5 min.", "r²SCAN single point, 8 runs: from 27 s (47 atoms, 3×3×3 k-mesh) to 11 min (47 atoms, 200 k-points) on 16 vCPUs, summing to 23 min.", "r²SCAN single point, 2 runs: 6 s (16 atoms, 81 k-points) and 67 s (47 atoms, 3×3×3 k-mesh) on 4 vCPUs (AMD EPYC).", "Together these used 8.0 vCPU-hours.", "Its runs, timed or not, include those on the perfect crystal, but not any shared ones behind its element's energy."]}}